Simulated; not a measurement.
{"formula": "SrPt2Al2", "space_group": "I4/mmm", "property": "surface energy and work function", "of": {"face": "(1 0 1)", "terminations": ["Sr, with Al at 0.98 Å beneath it as cut", "Al, with Pt at 0.49 Å beneath it as cut"]}, "method": {"name": "r²SCAN on a slab", "program": "dft", "known_error": "In our r²SCAN tests, work functions were 0.2 eV too low on average and up to 0.7 (37 faces of 16 crystals), and five elements' mean surface energies within 21% of measurement; compounds' are untested."}, "notes": ["The surface stress is rough: in our test on one face of a metal, it went from 0.8 to 1.9 N/m with the mesh and the thickness.", "The cut breaks 15.8 Sr–Al (3.52 Å), 15.8 Sr–Pt (3.28 Å), 7.9 Al–Al (2.96 Å) and 7.9 Pt–Al (2.52 Å) bonds per nm², for the two new faces together.", "The slab's two sides differ, so its energy and stress are their means, and any pair of numbers is in the order of the terminations.", "The slab is bare and stoichiometric. A learned potential (PET-OMat) chose its cut and starting positions, from which r²SCAN relaxed it, with its middle held. A reconstruction may have been missed, and no other thickness was tried.", "The values leave out spin–orbit coupling."], "structure": {"cell": {"a": 4.183, "c": 11.329}, "sites": [["Sr", "2a", 0, 0, 0], ["Pt", "4e", 0, 0, 0.3743], ["Al", "4d", 0, 0.5, 0.25]], "relaxed_in": "r²SCAN", "starting_structure": "a calculated one from the Open Quantum Materials Database", "slab": {"atoms": 20, "thickness_A": 15.7, "surface_cell": {"a": 4.18, "b": 6.39, "gamma": 109.1}}}, "values": {"mean_surface_energy_J_per_m2": 1.27, "work_function_eV": [2.24, 4.42], "mean_tensile_surface_stress_averaged_over_directions_N_per_m": 1.0, "outer_atoms_move_out_from_slab_middle_A": [{"Sr": -0.14}, {"Al": -0.23}]}, "ground_state": {"method": "r²SCAN", "program": "dft", "energy_above_hull_meV_per_atom": 0, "magnetic_order": "none"}, "notes_on_the_results": {"notes": ["Another cut of this face gives 1.23 J/m²."]}, "run_times": {"this_property": ["The learned potential PET-OMat, first guess at the structure, which DFT may not use (5 atoms): 12 s on 4 vCPUs (AMD EPYC).", "The learned potential PET-OMat, screening and relaxations of candidate slabs, 3 runs (at most 112 atoms): from 33 s (1 face) to 2.5 min (13 faces) on 16 vCPUs (AMD EPYC), summing to 3.7 min.", "r²SCAN relaxation in a fixed cell (30 atoms, 45 k-points, cell with vacuum, 4 steps): 4 s on one H100 GPU.", "r²SCAN single point, 4 runs: from 44 s (5 atoms, 2,028 k-points) to 5.1 min (30 atoms, 91 k-points, cell with vacuum) on 4 vCPUs (Intel Xeon), summing to 7.9 min.", "r²SCAN relaxation in a fixed cell, 4 runs (cell with vacuum): from 22 s (15 atoms, 81 k-points, 4 steps) to 2.5 min (40 atoms, 30 k-points, 6 steps) on 16 vCPUs (Intel Xeon), summing to 5.5 min.", "r²SCAN single point, 2 runs: 64 s (15 atoms, 169 k-points, cell with vacuum) and 82 s (5 atoms, 2,873 k-points) on 4 vCPUs (Intel Xeon).", "r²SCAN single point, 4 runs: from 49 s (10 atoms, 1,071 k-points) to 2.6 min (40 atoms, 63 k-points, cell with vacuum) on 16 vCPUs (Intel Xeon), summing to 5.9 min.", "Together these used 4.7 vCPU-hours and 4 s of an H100.", "These runs were for 5 cuts of its faces together."]}}